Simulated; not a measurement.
{"formula": "ScHfZrAl", "space_group": "Pmmm", "property": "Bader charges", "method": {"name": "r²SCAN, with Bader's analysis of the density", "program": "our DFT code", "known_error": "In our tests on over 100 crystals, our DFT code's and VASP's mean charges of an element differed by 0.01 e in the median, and by about 0.3 e at most, in perchlorates, where our DFT code's match a calculation with all the electrons."}, "notes": ["A Bader charge is not an oxidation state: in a salt it's usually smaller, and in an alloy it also counts how the atoms share the space.", "Our own script averages the atoms' charges, and gives any maximum of the density on a bond between two like atoms of a non-metal or metalloid to those atoms.", "Electrons between the atoms, as in an electride, count as an atom's unless the density has a maximum there.", "The values leave out spin–orbit coupling."], "values": {"mean_charges_e": {"Sc": 1.17, "Hf": -0.06, "Zr": 0.25, "Al": -1.37}, "mean_basin_volumes_Å3": {"Sc": 12.7, "Hf": 23.3, "Zr": 21.1, "Al": 25.6}}, "structure": {"cell": {"a": 4.365, "b": 4.338, "c": 4.37}, "sites": [["Sc", "1a", 0, 0, 0], ["Hf", "1d", 0.5, 0, 0.5], ["Zr", "1f", 0.5, 0.5, 0], ["Al", "1g", 0, 0.5, 0.5]], "relaxed_in": "r²SCAN", "starting_structure": "a calculated one from the Alexandria database"}, "ground_state": {"method": "r²SCAN", "program": "our DFT code", "energy_above_hull_meV_per_atom": 63, "magnetic_order": "none"}, "run_times": {"this_property": ["Our DFT code, r²SCAN single point with Bader charges (4 atoms, 2,592 k-points): 34 s on 4 vCPUs (AMD EPYC)."]}}